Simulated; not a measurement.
{"formula": "C15H14Cl2", "space_group": "P-1", "property": "orbital make-up of the electronic states", "method": {"name": "r²SCAN+rVV10, with Löwdin's projections of the states", "program": "our DFT code", "known_error": "In our tests on 61 crystals, our DFT code and VASP agreed within 0.05 eV on a centre and 1 point on a share nine times in ten, but another choice of orbitals often changes a share by 10 to 60% of itself, and typically moves a centre by 0.1 eV, or by 0.3 for an early metal's d and 0.7 for a metal's p."}, "notes": ["Our DFT code projects the states on free atoms' orbitals, made orthogonal by Löwdin's method, and our own script averages over energy, so counts and shares are approximate.", "A shell's centre is the mean energy of the middle 80% of its filled states, over all its element's atoms, and its marks are the means around their 10% and 90% points. Its count includes its share of the bonds, so a formally empty shell has one too.", "Energies are from the valence-band top, and states are counted down to −12 eV, or −17 for C 2p and Cl 3p. A shell may have gaps between its marks, so its centre is a mean and needn't be a level. Weight in a distant band can pull a mark far out, and the centre too.", "The shares of the highest filled and the lowest empty state are means over any states that are degenerate with them. Those within 0.3 eV can differ, since a flatter band nearby can outweigh that state.", "The rest of the states lies in shells that aren't named, such as most elements' outer s, or in no orbital, as between the atoms.", "The remaining notes are on the crystal's structure and ground state.", "In a crystal of molecules, the gap in r²SCAN+rVV10 was typically 35 to 45% narrower than by G₀W₀ in our tests."], "structure": {"cell": {"a": 5.96, "b": 10.107, "c": 11.05, "alpha": 101.49, "beta": 97.78, "gamma": 101.66}, "sites": [["C", "2i", 0.0049, 0.2393, 0.2556], ["C", "2i", 0.0093, 0.7737, 0.5045], ["C", "2i", 0.1003, 0.2745, 0.4001], ["C", "2i", 0.1053, 0.8046, 0.4207], ["C", "2i", 0.1168, 0.8453, 0.2086], ["C", "2i", 0.1661, 0.4299, 0.3932], ["C", "2i", 0.1887, 0.4776, 0.1105], ["C", "2i", 0.2306, 0.8468, 0.3292], ["C", "2i", 0.2438, 0.8946, 0.1238], ["C", "2i", 0.2423, 0.3468, 0.2789], ["C", "2i", 0.343, 0.2625, 0.3663], ["C", "2i", 0.3476, 0.4096, 0.1818], ["C", "2i", 0.4011, 0.0572, 0.7252], ["C", "2i", 0.4742, 0.8931, 0.3599], ["C", "2i", 0.4845, 0.9455, 0.1573], ["H", "2i", 0.0018, 0.1345, 0.2045], ["H", "2i", 0.0208, 0.4775, 0.3734], ["H", "2i", 0.0704, 0.1946, 0.8173], ["H", "2i", 0.0305, 0.3995, 0.0621], ["H", "2i", 0.1515, 0.7259, 0.7731], ["H", "2i", 0.1533, 0.8939, 0.0315], ["H", "2i", 0.1424, 0.5595, 0.1758], ["H", "2i", 0.214, 0.0193, 0.6982], ["H", "2i", 0.2742, 0.5224, 0.042], ["H", "2i", 0.3052, 0.4965, 0.4674], ["H", "2i", 0.3562, 0.1587, 0.3212], ["H", "2i", 0.4169, 0.0129, 0.9077], ["H", "2i", 0.4361, 0.1086, 0.5486], ["H", "2i", 0.4944, 0.3178, 0.4386], ["Cl", "2i", 0.3863, 0.4622, 0.7409], ["Cl", "2i", 0.422, 0.275, 0.0702]], "relaxed_in": "r²SCAN+rVV10", "starting_structure": "a measured one from the Crystallography Open Database"}, "values": {"filled_shells": {"C 2p": {"electrons_per_atom": 3.0, "centre_eV": null, "lower_mark_eV": null, "upper_mark_eV": -1.1}, "H 1s": {"electrons_per_atom": 0.7, "centre_eV": -5.5, "lower_mark_eV": -10.5, "upper_mark_eV": -2.7}, "Cl 3p": {"electrons_per_atom": 5.1, "centre_eV": -2.75, "lower_mark_eV": -6.4, "upper_mark_eV": -1.6}}, "shares_within_0.3_eV_of_the_valence_band_top_percent": {"C 2p": 97, "Cl 3p": 1, "H 1s": 1, "the rest": 1}, "shares_within_0.3_eV_of_the_conduction_band_bottom_percent": {"C 2p": 89, "Cl 3p": 2, "H 1s": 1, "the rest": 7}, "shares_of_the_highest_filled_state_percent": {"C 2p": 98, "H 1s": 1, "the rest": 1}, "shares_of_the_lowest_empty_state_percent": {"C 2p": 88, "Cl 3p": 3, "the rest": 8}}, "ground_state": {"method": "r²SCAN+rVV10", "program": "our DFT code", "energy_above_hull_meV_per_atom": 257, "magnetic_order": "none"}, "notes_on_the_results": {"notes": ["Part of C 2p lies far down, among the s bands, which pull its lower mark down to −11.2 eV, and can pull its centre too, which comes out at −4.89 eV, so neither is given as a value."]}, "run_times": {"this_property": ["Our DFT code, r²SCAN+rVV10 single point with density of states (62 atoms, 45 k-points, 360-point k-mesh for the density of states): 2.7 min on 16 vCPUs (AMD EPYC)."]}}